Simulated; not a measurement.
{"series": "A free film of a compound in the phase α (corundum, R-3c) with (01-12) faces, 3 layers of cations thick, at its crystal's own lattice, bare", "what_changes": "the compound", "about": "These values are gathered from the members' own records, and the series may have further members that aren't given here. A pair of members is compared in the methods that have both. The methods disagree on it if two put it in opposite orders, each by more than any stated margin, and it's otherwise too close to tell if one is within that margin. Signs are counted likewise. A percentage is null where the mean size is within the margin. Agreement between methods doesn't show that they're right.", "quantities": [{"quantity": "the mean surface energy of its two faces, in J/m²", "methods_and_checks": ["Single points, in VASP unless another code is named, on r²SCAN+rVV10 structures that the learned potential PET-MAD searched, at 0 K with static nuclei. One-shot HSE06 is HSE06's energy and levels on r²SCAN+rVV10's orbitals, without self-consistency. r²SCAN+rVV10's bare surface energies, as means over Wulff shapes, against 17 measured on oxides, nearly all by calorimetry on powders: 28% off on average (our mark is 25%), and 7 are too large in size; the changes between them are 79% off (mark 50%), and 37 of 49 go the right way. This missed our marks. The measurements disagree too: monoclinic ZrO2 has 3.45 J/m² by its heat of solution (Radha et al., 2009), and 1.93 by that of adsorbing water (Drazin and Castro, 2015). r²SCAN+rVV10's shifts of the outer atoms, against 18 from diffraction on TiO2, Al2O3, MgO and ZnO: 64% off on average (our mark is 40%), and 12 are too large in size; 16 of 18 have the right sign. This missed our marks. A search with twice the effort, from another seed, found a lower form, by over 0.02 J/m², in 0 of 40 bare films that keep their phase. The largest gain was 0.00 J/m², or 0% of their mean surface energy. The records give the forms so found, but a film with no such start may have missed as much."], "members": [{"member": "Al2O3", "note": "Its cut leaves two unlike faces.", "r²SCAN+rVV10": 2.521, "r²SCAN": 2.294, "PBEsol": 2.171, "LDA": 2.402, "one-shot HSE06": 2.111, "HSE06": 2.106}, {"member": "Ga2O3", "note": "Its cut leaves two unlike faces.", "r²SCAN+rVV10": 1.91, "r²SCAN": 1.666, "PBEsol": 1.494, "LDA": 1.738, "one-shot HSE06": 1.481, "HSE06": 1.476}], "agreement": {"margin": 0.02, "all methods": {"on_each_member's_sign": {"agree": 2, "disagree": 0}, "on_each_pair's_order": {"agree": 1, "disagree": 0}}, "r²SCAN against r²SCAN+rVV10": {"on_each_member's_sign": {"agree": 2, "disagree": 0}, "on_each_pair's_order": {"agree": 1, "disagree": 0}, "mean_difference": -0.235, "mean_absolute_difference_as_percent_of_the_mean_size": 10.6, "mean_absolute_difference_in_changes_between_members_as_percent_of_their_mean_size": 2.8}, "PBEsol against r²SCAN+rVV10": {"on_each_member's_sign": {"agree": 2, "disagree": 0}, "on_each_pair's_order": {"agree": 1, "disagree": 0}, "mean_difference": -0.383, "mean_absolute_difference_as_percent_of_the_mean_size": 17.3, "mean_absolute_difference_in_changes_between_members_as_percent_of_their_mean_size": 10.8}, "LDA against r²SCAN+rVV10": {"on_each_member's_sign": {"agree": 2, "disagree": 0}, "on_each_pair's_order": {"agree": 1, "disagree": 0}, "mean_difference": -0.145, "mean_absolute_difference_as_percent_of_the_mean_size": 6.6, "mean_absolute_difference_in_changes_between_members_as_percent_of_their_mean_size": 8.7}, "one-shot HSE06 against r²SCAN+rVV10": {"on_each_member's_sign": {"agree": 2, "disagree": 0}, "on_each_pair's_order": {"agree": 1, "disagree": 0}, "mean_difference": -0.419, "mean_absolute_difference_as_percent_of_the_mean_size": 18.9, "mean_absolute_difference_in_changes_between_members_as_percent_of_their_mean_size": 3.1}, "HSE06 against r²SCAN+rVV10": {"on_each_member's_sign": {"agree": 2, "disagree": 0}, "on_each_pair's_order": {"agree": 1, "disagree": 0}, "mean_difference": -0.424, "mean_absolute_difference_as_percent_of_the_mean_size": 19.2, "mean_absolute_difference_in_changes_between_members_as_percent_of_their_mean_size": 3.1}}}, {"quantity": "the film's energy over the compound's usual crystal, in meV per cation", "methods_and_checks": ["Single points, in VASP unless another code is named, on r²SCAN+rVV10 structures that the learned potential PET-MAD searched, at 0 K with static nuclei. One-shot HSE06 is HSE06's energy and levels on r²SCAN+rVV10's orbitals, without self-consistency. r²SCAN+rVV10's bare surface energies, as means over Wulff shapes, against 17 measured on oxides, nearly all by calorimetry on powders: 28% off on average (our mark is 25%), and 7 are too large in size; the changes between them are 79% off (mark 50%), and 37 of 49 go the right way. This missed our marks. The measurements disagree too: monoclinic ZrO2 has 3.45 J/m² by its heat of solution (Radha et al., 2009), and 1.93 by that of adsorbing water (Drazin and Castro, 2015). r²SCAN+rVV10's shifts of the outer atoms, against 18 from diffraction on TiO2, Al2O3, MgO and ZnO: 64% off on average (our mark is 40%), and 12 are too large in size; 16 of 18 have the right sign. This missed our marks. A search with twice the effort, from another seed, found a lower form, by over 0.02 J/m², in 0 of 40 bare films that keep their phase. The largest gain was 0.00 J/m², or 0% of their mean surface energy. The records give the forms so found, but a film with no such start may have missed as much."], "members": [{"member": "Al2O3", "note": "Its cut leaves two unlike faces.", "r²SCAN+rVV10": 1275.0, "r²SCAN": 1160.1, "PBEsol": 1098.1, "LDA": 1214.8, "one-shot HSE06": 1067.4, "HSE06": 1064.9}, {"member": "Ga2O3", "note": "Its cut leaves two unlike faces.", "r²SCAN+rVV10": 1055.0, "r²SCAN": 949.8, "PBEsol": 850.8, "LDA": 954.9, "one-shot HSE06": 891.5, "HSE06": 889.3}], "agreement": {"margin": 3.0, "all methods": {"on_each_member's_sign": {"agree": 2, "disagree": 0}, "on_each_pair's_order": {"agree": 1, "disagree": 0}}, "r²SCAN against r²SCAN+rVV10": {"on_each_member's_sign": {"agree": 2, "disagree": 0}, "on_each_pair's_order": {"agree": 1, "disagree": 0}, "mean_difference": -110.0, "mean_absolute_difference_as_percent_of_the_mean_size": 9.4, "mean_absolute_difference_in_changes_between_members_as_percent_of_their_mean_size": 4.4}, "PBEsol against r²SCAN+rVV10": {"on_each_member's_sign": {"agree": 2, "disagree": 0}, "on_each_pair's_order": {"agree": 1, "disagree": 0}, "mean_difference": -191.0, "mean_absolute_difference_as_percent_of_the_mean_size": 16.4, "mean_absolute_difference_in_changes_between_members_as_percent_of_their_mean_size": 12.4}, "LDA against r²SCAN+rVV10": {"on_each_member's_sign": {"agree": 2, "disagree": 0}, "on_each_pair's_order": {"agree": 1, "disagree": 0}, "mean_difference": -80.2, "mean_absolute_difference_as_percent_of_the_mean_size": 6.9, "mean_absolute_difference_in_changes_between_members_as_percent_of_their_mean_size": 18.1}, "one-shot HSE06 against r²SCAN+rVV10": {"on_each_member's_sign": {"agree": 2, "disagree": 0}, "on_each_pair's_order": {"agree": 1, "disagree": 0}, "mean_difference": -186.0, "mean_absolute_difference_as_percent_of_the_mean_size": 15.9, "mean_absolute_difference_in_changes_between_members_as_percent_of_their_mean_size": 20.0}, "HSE06 against r²SCAN+rVV10": {"on_each_member's_sign": {"agree": 2, "disagree": 0}, "on_each_pair's_order": {"agree": 1, "disagree": 0}, "mean_difference": -188.0, "mean_absolute_difference_as_percent_of_the_mean_size": 16.1, "mean_absolute_difference_in_changes_between_members_as_percent_of_their_mean_size": 20.2}}}, {"quantity": "the film's gap, in eV", "methods_and_checks": ["Single points, in VASP unless another code is named, on r²SCAN+rVV10 structures that the learned potential PET-MAD searched, at 0 K with static nuclei. One-shot HSE06 is HSE06's energy and levels on r²SCAN+rVV10's orbitals, without self-consistency. The crystals' ionisation energies in HSE06, one-shot or self-consistent, against 9 from photoemission on oxides and GaN: 7% off on average (our mark is 10%), and 3 are too large in size; the changes between them are 71% off (mark 50%), and 24 of 27 go the right way. This missed our marks. A search with twice the effort, from another seed, found a lower form, by over 0.02 J/m², in 0 of 40 bare films that keep their phase. The largest gain was 0.00 J/m², or 0% of their mean surface energy. The records give the forms so found, but a film with no such start may have missed as much. One-shot gaps are wider than self-consistent ones by 10% in TiO2, 32% in CeO2, and within 5% of them in our other compounds that had both."], "members": [{"member": "Al2O3", "note": "Its cut leaves two unlike faces.", "r²SCAN+rVV10": 4.01, "one-shot HSE06": 5.02, "HSE06": 5.01}, {"member": "Ga2O3", "note": "Its cut leaves two unlike faces.", "r²SCAN+rVV10": 2.41, "one-shot HSE06": 3.59, "HSE06": 3.56}], "agreement": {"margin": 0.05, "all methods": {"on_each_member's_sign": {"agree": 2, "disagree": 0}, "on_each_pair's_order": {"agree": 1, "disagree": 0}}, "one-shot HSE06 against r²SCAN+rVV10": {"on_each_member's_sign": {"agree": 2, "disagree": 0}, "on_each_pair's_order": {"agree": 1, "disagree": 0}, "mean_difference": 1.09, "mean_absolute_difference_as_percent_of_the_mean_size": 34.1, "mean_absolute_difference_in_changes_between_members_as_percent_of_their_mean_size": 10.6}, "HSE06 against r²SCAN+rVV10": {"on_each_member's_sign": {"agree": 2, "disagree": 0}, "on_each_pair's_order": {"agree": 1, "disagree": 0}, "mean_difference": 1.07, "mean_absolute_difference_as_percent_of_the_mean_size": 33.5, "mean_absolute_difference_in_changes_between_members_as_percent_of_their_mean_size": 9.4}}}, {"quantity": "the crystal's ionisation energy through the film's faces, as their mean, in eV", "methods_and_checks": ["Single points, in VASP unless another code is named, on r²SCAN+rVV10 structures that the learned potential PET-MAD searched, at 0 K with static nuclei. One-shot HSE06 is HSE06's energy and levels on r²SCAN+rVV10's orbitals, without self-consistency. The crystals' ionisation energies in HSE06, one-shot or self-consistent, against 9 from photoemission on oxides and GaN: 7% off on average (our mark is 10%), and 3 are too large in size; the changes between them are 71% off (mark 50%), and 24 of 27 go the right way. This missed our marks. A search with twice the effort, from another seed, found a lower form, by over 0.02 J/m², in 0 of 40 bare films that keep their phase. The largest gain was 0.00 J/m², or 0% of their mean surface energy. The records give the forms so found, but a film with no such start may have missed as much. One-shot gaps are wider than self-consistent ones by 10% in TiO2, 32% in CeO2, and within 5% of them in our other compounds that had both."], "members": [{"member": "Al2O3", "note": "Its cut leaves two unlike faces.", "r²SCAN+rVV10": 8.03, "one-shot HSE06": 8.84, "HSE06": 8.74}, {"member": "Ga2O3", "note": "Its cut leaves two unlike faces.", "r²SCAN+rVV10": 7.87, "one-shot HSE06": 8.65, "HSE06": 8.56}], "agreement": {"margin": 0.05, "all methods": {"on_each_member's_sign": {"agree": 2, "disagree": 0}, "on_each_pair's_order": {"agree": 1, "disagree": 0}}, "one-shot HSE06 against r²SCAN+rVV10": {"on_each_member's_sign": {"agree": 2, "disagree": 0}, "on_each_pair's_order": {"agree": 1, "disagree": 0}, "mean_difference": 0.795, "mean_absolute_difference_as_percent_of_the_mean_size": 10.0, "mean_absolute_difference_in_changes_between_members_as_percent_of_their_mean_size": 18.8}, "HSE06 against r²SCAN+rVV10": {"on_each_member's_sign": {"agree": 2, "disagree": 0}, "on_each_pair's_order": {"agree": 1, "disagree": 0}, "mean_difference": 0.7, "mean_absolute_difference_as_percent_of_the_mean_size": 8.8, "mean_absolute_difference_in_changes_between_members_as_percent_of_their_mean_size": 12.5}}}, {"quantity": "the mean surface stress, in N/m", "methods_and_checks": ["Single points, in VASP unless another code is named, on r²SCAN+rVV10 structures that the learned potential PET-MAD searched, at 0 K with static nuclei. One-shot HSE06 is HSE06's energy and levels on r²SCAN+rVV10's orbitals, without self-consistency. It hasn't been checked against measurements. A search with twice the effort, from another seed, found a lower form, by over 0.02 J/m², in 0 of 40 bare films that keep their phase. The largest gain was 0.00 J/m², or 0% of their mean surface energy. The records give the forms so found, but a film with no such start may have missed as much."], "members": [{"member": "Al2O3", "note": "Its cut leaves two unlike faces.", "r²SCAN+rVV10": -0.65}, {"member": "Ga2O3", "note": "Its cut leaves two unlike faces.", "r²SCAN+rVV10": -0.18}]}]}